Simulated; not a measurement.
{"film": "amorphous In–Si–Zn oxide (In:Si:Zn = 3:1:2)", "defect": "one H in an oxygen vacancy", "series": "Single H atoms in oxygen vacancies in amorphous In–Si–Zn oxide (In:Si:Zn = 3:1:2), from site to site", "method": "Plane-wave PAW DFT in our DFT code, at the one k-point (¼, ¼, ¼) and at the film's own fixed lattice. r²SCAN found the structures, with the middle of a smooth cutoff at 330 eV in the searches and then at 540 eV. HSE06, DD-PBE0 and HISS are single points at those structures, at 510 eV. DD-PBE0 has 1/ε∞ = 0.282 of exact exchange, by the film's calculated ε∞, and HISS is a double range-separated hybrid. An even number of electrons was relaxed without spin, and then tested for a lower magnetic state in r²SCAN, but in the hybrids only at saddles with a narrow gap. \"HSE06, relaxed\" is no single point, but has each structure converged again in HSE06. At each charge DFT relaxed starting structures about the site, and for a full shell that stayed there a learned potential proposed more. The lowest form at the site was taken, which needn't be the lowest in the cell. Where hops were searched, it then settled, step by step, into any lower minimum that it reaches with its electrons kept, either over less than 0.2 eV or, if that minimum is no hop away, by a way no higher than its lowest hop. Values are for the settled form unless they say otherwise. Only forms with the H on metal were searched, and a hydroxyl beside trapped electrons may lie lower, as one did by 1.1 eV in r²SCAN in a cell of amorphous SnO₂. Further electrons count as the defect's if a metal within 4.2 Å of the H has a good share of them, so their trap may be a new bond beside it. Some starts at −1 moved metals, an O or the H by 1 to 3 Å to make room for one, and how fast such a form arises is unknown. The learned potential followed up only the first round of those starts, and only where that gave a new or lower form. A formation energy has the Fermi level at the conduction edge, counts O from ½O₂ and H from ½H₂ at rest, and has Kumagai and Oba's correction for a charge's images. A level (q/q′) is the Fermi level at which those charges tie. Levels are counted from the same method's conduction edge in the perfect cell, with its atoms at rest, so a negative one is in the gap and a positive one in the band. That edge is at Γ, from a 2×2×2 mesh. Electrons that spread over more than a quarter of the atoms are the band's, and give no value. Atoms' shares and charges, lengths and harmonic wavenumbers are r²SCAN's. A free energy adds the ideal gas and three modes for each atom that comes or goes, and no other change in the film's vibrations or edges. To see whether the glass itself had relaxed, each full shell's form was undone, with any missing O put back in the best of up to 25 holes. A form one hop away wasn't, and may include such a gain. It's the end of one of the lowest few hops, and others may end lower. A metal counts as bonded to O and to H within 2.65 and 2.45 Å for In, 2.15 and 1.95 Å for Si and 2.5 and 2.25 Å for Zn. A bond to O is broken or made if it passes that by 0.15 Å on both sides. Coordinates are in Å from the O, the vacant site, the H or the middle of two H.", "film's_making": "The film is modelled by 6 cubic and periodic cells of 145 atoms, with no surface and no hydrogen of their own. They're fully oxidised (In at +3, Si at +4, Zn at +2), so no cation dopes them, and they have no carriers. A learned potential cooled each from a melt, at 30 K/ps from 1,900 to 700 K, at no pressure. Its cations began mixed at random, and cells so small can't show whether they would separate. r²SCAN relaxed the cells to zero pressure, though a cube keeps a shear stress, mostly of 1 to 2 GPa, and aged them: it put a vacancy (neutral, and +2) or a proton at each O, or a hydride beside each metal atom, relaxed, undid that and relaxed again, and kept forms that were over 0.04 eV lower with no O–O or metal–metal bond. A wider search can still find lower ones. A sputtered or ALD film isn't made so, and its structure may differ.", "known_errors": "A random sample of defects was repeated, across some tens of amorphous oxides of In or Sn with various other cations. At the same structures, 34 r²SCAN levels differed in VASP by 0.03 eV, and 70 formation energies by 0.05 (root mean squares; 2 and 4% of the gap). From each method's conduction edge, 136 levels lay on average 0.53 eV higher in r²SCAN than in the RPA with G₀W₀'s edge, and 0.38 higher in HSE06 (20 and 14% of G₀W₀'s gap). DD-PBE0's and HISS's differed from the RPA's by 2 and 4% of it (root mean squares), though their gaps are 19 and 23% wider. None of those was a one-electron level, or that of a hydroxyl's own search. The following tests are of the same methods in amorphous In–Ga–Zn oxides, and not in this film. At 34 sites r²SCAN's search was repeated with twice the effort and another seed. Of their 60 forms, 49 kept their energy within 0.05 eV. Seven came out lower, by up to 0.4 eV (about 30% of r²SCAN's gap), and four higher, by up to 0.75. Forms in five compositions were relaxed again in cells eight times as large, in r²SCAN at the lower cutoff and with no new search. Some bare vacancies then gave their electrons to the band, and fell by 0.4 to 1.5 eV (30% of r²SCAN's gap or more), so the small cell can hold forms that a film wouldn't. They were all three neutral ones whose filled level lay within 0.3 eV of the conduction edge, three of 13 from there to 0.7, and seven of nine at +1 within 0.6, but none of 13 deeper forms. With electrons kept at the defect, 39 levels moved by 0.05 eV (root mean square; 4% of that gap), and 81 formation energies by 0.06, but 20 others, in which more than five atoms move over 0.5 Å, by 0.18 (15%). Those tests were made before starts that rearrange the film were added at −1. With about twice the starts, that form's energy then stayed within 0.05 eV at 11 of 16 sites, fell at two, by up to 0.7 eV (about half of r²SCAN's gap), and rose at three, by up to 0.5. In cells eight times as large, 20 forms with two electrons trapped beside one H were relaxed again too. Five of the nine whose filled level lay over r²SCAN's conduction edge or within 0.3 eV of it gave them to the band, but none of 11 deeper ones. With their electrons kept, their levels moved by 0.05 eV (root mean square; 3% of r²SCAN's gap).", "lab_check": "Nothing that this method gives for defects in this film has been checked against measurements. Against six measured amorphous oxides with Sn or Mg, HSE06's gaps were on average 31% too narrow, and HISS's and DD-PBE0's 12 and 15% off (root mean squares). What follows is of the same method in oxides of In, Ga and Zn alone. We found no measured thermodynamic level or formation energy of this defect in an amorphous film, so those and their trends with composition are unchecked. In crystalline ZnO, r²SCAN makes H on an O site a shallow donor, as is observed. Five of hydrogen's harmonic wavenumbers in crystalline ZnO and In₂O₃ were 5.3% from measured ones in r²SCAN (root mean square, with the stretches' anharmonicity taken out), which just misses our bar of 5%. This defect's two were 8% low and 5% high. HSE06's gap of amorphous InGaZnO₄ is 21% under measured ones, and DD-PBE0's and HISS's are 8 to 9% over.", "cell": {"atoms": "In30 Si10 Zn20 O85", "side_Å": 12.23, "film's_density_g/cm³": 5.81}, "site": "cell 5, site 71 (In2Zn2), an O that was chosen at random, apart from its cell's others", "that_O_in_the_perfect_film": {"its_metals_(and_how_many_O_each_has)": "Zn at 1.92 Å (4 O), Zn at 2.00 Å (4 O), In at 2.17 Å (6 O), In at 2.28 Å (5 O)", "Bader_charge_e": -1.28, "electron's_potential_energy_over_the_mean_at_O_eV": -0.01, "atoms_within_3.5_Å_xyz": "O 0.00 0.00 0.00; Zn 0.06 -0.67 1.79; Zn 0.87 1.78 -0.30; In 0.00 -1.53 -1.54; In -2.13 0.33 -0.72; O -2.06 1.96 0.48; O -2.18 -1.71 -0.83; O 2.64 1.15 -0.97; O -1.48 -0.05 -2.70; O 1.14 -2.90 -0.51; O -0.95 -2.40 1.90; O -0.97 0.73 2.98; O 0.70 2.92 1.31"}, "cell's_gap_eV": {"r²SCAN": 1.31, "HSE06": 2.4, "DD-PBE0": 3.4, "HISS": 3.3, "HSE06, relaxed": 2.47}, "calculated_static_permittivity_in_the_correction": 13.3, "charges": [{"charge": "+1", "starting_structures": "28", "hydrogen_is": "H on metal", "hydrogen": [{"nearest_O_Å": 2.749, "its_metals": "Zn at 1.62 Å (3 O), Zn at 2.20 Å (4 O), In at 2.34 Å (5 O)", "Bader_charge_e": -0.44}], "from_the_chosen_site_Å": 0.56, "film's_change": {"furthest_move": "O by 0.73 Å", "move_over_0.5_Å": "4 O and 1 In", "bonds_broken": "2 In–O and 1 Zn–O", "bonds_made": "2 Zn–O"}, "atoms_within_3.5_Å_xyz": "H 0.00 0.00 0.00; Zn -0.35 -0.41 1.53; Zn 0.35 2.12 -0.48; In -0.50 -1.32 -1.86; O -1.91 1.97 -0.20; O 2.08 1.41 -1.22; O 0.72 -2.61 -0.82; O 0.23 2.65 1.37; O -2.50 -1.30 -1.05; O -1.40 -2.13 1.62; O -1.53 0.81 2.71; In -2.89 0.70 -1.47; In 3.44 0.06 -0.30; O 3.00 -0.06 1.74; O 1.05 -0.99 -3.18", "H's_wavenumbers_cm⁻¹": [1442, 725, 602], "formation_energy_eV": {"r²SCAN": 3.12, "HSE06": 3.1, "DD-PBE0": 3.54, "HISS": 3.63, "HSE06, relaxed": 3.15}, "of_which_the_images'_correction_in_r²SCAN_eV": 0.06, "to_add_for_a_free_energy_eV": {"for its O, against 0.2 bar of O₂": {"100 °C": -0.39}, "for its H, against 0.05 bar of H₂": {"100 °C": 0.29}, "note": "Those two gases can't be in equilibrium together. In H₂, water sets a far lower potential for O, which wasn't calculated."}}, {"charge": "0", "starting_structures": "9, of which 7 gave electrons to the conduction band", "hydrogen_is": "H on metal", "hydrogen": [{"nearest_O_Å": 2.629, "its_metals": "Zn at 1.58 Å (3 O), In at 2.06 Å (3 O)", "Bader_charge_e": -0.41}], "trapped_electrons": {"of_the_highest_filled_level": "In with 3 O has 38% (and gains 0.65 e)"}, "has_settled_at_another_O_site": {"its_metals_(and_how_many_O_each_has)": "Zn at 1.99 Å (4 O), Zn at 2.10 Å (4 O), In at 2.11 Å (5 O), In at 2.24 Å (6 O)", "Bader_charge_e": -1.27, "electron's_potential_energy_over_the_mean_at_O_eV": 0.17}, "from_the_chosen_site_Å": 1.44, "film's_change": {"furthest_move": "O by 2.73 Å", "move_over_0.5_Å": "5 O, 1 In and 1 Zn", "bonds_broken": "5 In–O and 1 Zn–O", "bonds_made": "2 In–O and 2 Zn–O"}, "trapped_electrons'_Kohn–Sham_level_eV": {"r²SCAN": -0.59, "HSE06": -1.16, "DD-PBE0": -2.08, "HISS": -1.74, "HSE06, relaxed": -1.01}, "formation_energy_eV": {"r²SCAN": 4.92, "HSE06": 4.75, "DD-PBE0": 4.76, "HISS": 4.97, "HSE06, relaxed": 4.7}}, {"charge": "−1", "starting_structures": "74, of which 42 gave electrons to the conduction band, 16 were passed over, as undoing such a form left the glass itself lower, 3 trapped their charge elsewhere in the film and 2 went to another place or bonding", "hydrogen_is": "H on metal", "hydrogen": [{"nearest_O_Å": 2.593, "its_metals": "Zn at 1.55 Å (3 O), Zn at 1.98 Å (4 O)", "Bader_charge_e": -0.4}], "trapped_electrons": {"of_the_highest_filled_level": "In with 3 O has 27% (and gains 0.91 e), In with 4 O has 9% (and gains 0.24 e)", "closest_of_those_metals": "In–In at 2.83 Å, against 2.95 in the perfect film"}, "from_the_chosen_site_Å": 1.4, "film's_change": {"furthest_move": "O by 0.89 Å", "move_over_0.5_Å": "5 O", "bonds_broken": "2 In–O and 1 Zn–O", "bonds_made": "1 In–O and 2 Zn–O"}, "atoms_within_3.5_Å_xyz": "H 0.00 0.00 0.00; Zn -0.82 -0.88 0.98; Zn -0.28 1.59 -1.15; O 1.53 0.90 -1.89; O -0.38 2.83 0.41; O 2.60 -0.59 1.11; O -2.03 0.48 2.06; In -0.89 -1.61 -2.38; O -2.48 1.54 -0.78; In 2.93 -0.42 -0.95; O -0.09 -1.57 2.77; O -1.90 -2.55 0.94; O 0.21 -3.09 -1.43; Zn 1.77 -1.95 2.22; O 2.49 2.29 0.69", "H's_wavenumbers_cm⁻¹": [1793, 618, 522], "trapped_electrons'_Kohn–Sham_level_eV": {"r²SCAN": -0.1, "HSE06": -0.66, "DD-PBE0": -1.54, "HISS": -1.16, "HSE06, relaxed": -0.73}, "formation_energy_eV": {"r²SCAN": 4.5, "HSE06": 4.2, "DD-PBE0": 3.84, "HISS": 4.26, "HSE06, relaxed": 4.16}, "of_which_the_images'_correction_in_r²SCAN_eV": 0.08, "to_add_for_a_free_energy_eV": {"for its O, against 0.2 bar of O₂": {"100 °C": -0.39}, "for its H, against 0.05 bar of H₂": {"100 °C": 0.29}, "note": "Those two gases can't be in equilibrium together. In H₂, water sets a far lower potential for O, which wasn't calculated."}}], "level_(+1/−1)_from_the_conduction_edge_eV": {"r²SCAN": 0.69, "HSE06": 0.55, "DD-PBE0": 0.15, "HISS": 0.32, "HSE06, relaxed": 0.51}, "stable_charge_at_the_conduction_edge,_before_any_hop": {"r²SCAN": "+1", "HSE06": "+1", "DD-PBE0": "+1", "HISS": "+1", "HSE06, relaxed": "+1"}, "those_methods_agree_on_it": true, "repeats": [{"method": "Exact exchange with RPA correlation in our DFT code, on r²SCAN's orbitals, with a screening cutoff of 200 eV and at the same k-point and structures. The program warns of so coarse a mesh, but in one InGaZnO₄ cell a 2×2×2 one moved a level and two barriers by under 0.01 eV (about 1% of a barrier). The gap and the edge are G₀W₀'s, on r²SCAN, with a 2×2×2 mesh and a screening cutoff of 100 eV, and the images' correction is r²SCAN's.", "cell's_gap_eV": 2.8, "level_(+1/−1)_from_the_conduction_edge_eV": 0.16}], "notes": ["At charge 0, in r²SCAN, the highest filled level lies over the conduction edge or within 0.6 eV of it, so in a larger cell the band may take its electrons.", "At charge −1, in r²SCAN, the highest filled level lies over the conduction edge or within 0.3 eV of it, so in a larger cell the band may take its electrons.", "At charge −1, a start whose charge was trapped further off, and so doesn't count as this defect's, lay 0.7 eV lower in the search.", "At charge −1, a start in which the vacancy or its H went to another place or bonding lay 0.4 eV lower in the search."], "note_on_the_runs": "A run of rough relaxations has up to four, with the time of all and the steps of the longest.", "run_times": ["rough r²SCAN relaxations of a search, in our DFT code, 66 runs (145 atoms): 64 to 1,568 s each on 4 vCPUs (AMD EPYC, AMD EPYC 9755, Intel Xeon).", "relaxations with a learned potential, and not DFT, 2 runs (145 atoms): 7 s each on one shared H100.", "r²SCAN relaxation and single point, in our DFT code, 4 runs (145 atoms): 130 to 388 s each on 8 vCPUs (AMD EPYC, AMD EPYC 9755, Intel Xeon).", "single points in HSE06, DD-PBE0, HISS, with the search for lower states, in our DFT code, 4 runs (145 atoms): 34 to 81 s each on one H100.", "HSE06 relaxation and single point, in our DFT code, 4 runs (145 atoms): 19 to 44 s each on one H100.", "r²SCAN force constants by finite differences, in our DFT code, 3 runs (145 atoms): 160 to 198 s each on 8 vCPUs (AMD EPYC 9755).", "the molecule O₂ in each method, in our DFT code (2 atoms): 42 s on one H200.", "the molecule H₂ in each method, in our DFT code (2 atoms): 59 s on one H200.", "single point with r²SCAN, then GW, in our DFT code (145 atoms): 42 s on one H100.", "single point with r²SCAN, then the RPA, in our DFT code, 2 runs (145 atoms): 65 to 68 s each on one H100.", "single points in r²SCAN, HSE06, DD-PBE0, HISS, with the search for lower states, in our DFT code (145 atoms): 94 s on one H100.", "single points in HSE06, with the search for lower states, in our DFT code (145 atoms): 35 s on one H100."]}